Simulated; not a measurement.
{"formula": "C10H6N2O4S", "space_group": "P-1", "property": "Bader charges", "method": {"name": "r²SCAN+rVV10, with Bader's analysis of the density", "program": "our DFT code", "known_error": "In our tests on over 100 crystals, our DFT code's and VASP's mean charges of an element differed by 0.01 e in the median, and by about 0.3 e at most, in perchlorates, where our DFT code's match a calculation with all the electrons."}, "notes": ["Sites are numbered by element in the order of the structure's list, and are given only where an element's atoms differ by 0.05 e or more.", "A Bader charge is not an oxidation state: in a salt it's usually smaller, and in an alloy it also counts how the atoms share the space.", "Our own script averages the atoms' charges, and gives any maximum of the density on a bond between two like atoms of a non-metal or metalloid to those atoms."], "caution": "The crystal's structure or ground state is in some doubt; see the notes after the results.", "values": {"mean_charges_e": {"C": 0.31, "H": 0.19, "O": -0.85, "N": -0.48, "S": 0.18}, "charges_of_unlike_sites_e": {"C1": -0.04, "C2": 0.02, "C3": 0.03, "C4": 0.0, "C5": -0.22, "C6": 0.0, "C7": 0.01, "C8": 1.54, "C9": 0.22, "C10": 1.49, "H1": 0.13, "H2": 0.1, "H3": 0.1, "H4": 0.12, "H5": 0.12, "H6": 0.55, "O1": -1.21, "O2": -1.2, "O3": -0.48, "O4": -0.51, "N1": 0.37, "N2": -1.33}, "mean_basin_volumes_Å3": {"C": 9.3, "H": 5.0, "O": 17.2, "N": 10.3, "S": 23.3}}, "structure": {"cell": {"a": 4.792, "b": 10.806, "c": 10.6, "alpha": 116.05, "beta": 101.46, "gamma": 93.84}, "sites": [["C", "2i", 0.0111, 0.1732, 0.3648], ["C", "2i", 0.0184, 0.0781, 0.8185], ["C", "2i", 0.0891, 0.0702, 0.2458], ["C", "2i", 0.1116, 0.3143, 0.4153], ["C", "2i", 0.1982, 0.1493, 0.7805], ["C", "2i", 0.2791, 0.1133, 0.1822], ["C", "2i", 0.293, 0.3571, 0.3494], ["C", "2i", 0.3007, 0.3015, 0.8749], ["C", "2i", 0.378, 0.2547, 0.2358], ["C", "2i", 0.4344, 0.7388, 0.2988], ["H", "2i", 0.0488, 0.8561, 0.0847], ["H", "2i", 0.0466, 0.3909, 0.507], ["H", "2i", 0.1317, 0.8543, 0.5808], ["H", "2i", 0.349, 0.0369, 0.0925], ["H", "2i", 0.3658, 0.4663, 0.3828], ["H", "2i", 0.3863, 0.546, 0.1128], ["O", "2i", 0.2174, 0.3728, 0.9821], ["O", "2i", 0.2685, 0.7117, 0.359], ["O", "2i", 0.3118, 0.5777, 0.7723], ["O", "2i", 0.3499, 0.7933, 0.9316], ["N", "2i", 0.4145, 0.702, 0.8273], ["N", "2i", 0.4932, 0.6485, 0.1721], ["S", "2i", 0.3554, 0.0909, 0.6345]], "relaxed_in": "r²SCAN+rVV10", "starting_structure": "a measured one from the Crystallography Open Database"}, "ground_state": {"method": "r²SCAN+rVV10", "program": "our DFT code", "energy_above_hull_meV_per_atom": 351, "magnetic_order": "none"}, "notes_on_the_results": {"notes": ["The remaining notes are on the crystal's structure and ground state.", "Its volume ends 6% smaller than in the measured structure from which it began. The calculation leaves out thermal and zero-point expansion.", "In our tests on crystals of molecules, so narrow a gap in r²SCAN+rVV10 was typically 25 to 40% narrower than HSE06's, which may itself be too narrow."]}, "run_times": {"this_property": ["Our DFT code, r²SCAN+rVV10 single point with Bader charges (46 atoms, 96 k-points): 38 s on 16 vCPUs (AMD EPYC)."]}}